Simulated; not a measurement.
{"material": "P-3m1 PdTe₂(0001) on I4/m Nb₅Se₄(110)", "family": "joints between two conductors", "design": {"substrate": "Nb5Se4", "film": "PdTe2", "fit": 1}, "method": "One abrupt interface between two stoichiometric slabs in vacuum, at 0 K, with the film strained to the substrate. Indices are on the axes of each space group's standard setting. Each crystal was relaxed beforehand in r²SCAN+rVV10 in VASP. The learned potential PET-MAD ranked its faces and endings, and with D3 chose the arrangement, and but for magnetic metals and some other magnets set the film's thinning and inner displacements and each slab's far face, which DFT holds as they are. r²SCAN+rVV10 in our DFT code (PAW, 480 eV, dipole correction) relaxed up to 6 Å on each side of the interface, and the same atoms of each slab alone, for up to three pairs of endings. The values are those of the pair with the highest work of separation less the cost of its two cuts, which is the potential's less what the bare slabs gain in DFT.", "check_against_measurements": {"summary": "The works were compared with published values for 30 pairs. The 6 pairs of solid elements, whose values rest on estimated surface energies, were 0.27 J/m² off (root mean square), but the 24 of a metal on a carbide, nitride or boride, mostly measured as liquid drops and then raised by 28% (the median by which the solid metals' calculated surface energies exceed their liquids' measured surface tensions), were 1.3 J/m² too high on average, and their differences hardly beat predicting none (1.15 against 1.26 J/m²). The work functions of 41 faces, nearly all of elements, were 0.31 eV off, and 0.11 eV too low on average. Works between other compounds, and the distance, are unchecked. About a fifth of the library was added after this comparison: most of its magnets, ordered alloys and semimetals, every crystal of over 24 atoms, and those with Pr, Nd or a noble gas.", "properties": {"work of separation": {"bar": "missed, with an error in a change of 1.18 J/m², against a bar of 0.45 and 1.44 for predicting no change", "least_change_taken_as_resolved": "1.45 J/m²"}, "contact potential": {"bar": "missed, with an error in a change of 0.41 eV, against a bar of 0.30 and 0.82 for predicting no change", "least_change_taken_as_resolved": "0.45 eV"}}}, "warnings": ["Nothing tests how far the two crystals would react in time, or whether this interface could be grown. Other faces, endings or oxygen contents can give very different values."], "substrate": {"formula": "Nb5Se4", "space_group": "I4/m", "lattice_lengths_A": [9.904, 9.904, 3.444], "face": "(110)", "cells_in_the_ending": 1, "outer_planes_before_relaxing": "NbSe, Se at 0.8 Å, Nb at 1.9 Å, Nb at 2.4 Å", "on_the_relaxed_bare_face": "each element's outermost atom lies at a depth of 0.0 Å for Se and 0.4 Å for Nb", "bare_work_function_eV": 3.77}, "film": {"formula": "PdTe2", "space_group": "P-3m1", "lattice_lengths_A": [4.056, 4.056, 5.169], "face": "(0001)", "cells_in_the_ending": 1, "outer_planes_before_relaxing": "Te, Pd at 1.4 Å, Te at 2.7 Å", "on_the_relaxed_bare_face": "each element's outermost atom lies at a depth of 0.0 Å for Te and 1.4 Å for Pd", "note": "The lattice lengths are the unstrained crystal's, and the bare levels the strained film's.", "bare_work_function_eV": 4.88}, "fit": "7 cells of PdTe₂(0001) on 4 of Nb₅Se₄(110), with [1-100] along [001], in 96.5 Å² and 135 atoms; the film is strained by −1.3% and −1.9% in the plane and +2.3% along its normal", "values": {"work_of_separation_J_per_m2": 0.82, "shortest_distance_across_A": 2.79, "contact_potential_eV": 1.11}, "standard_errors": {}, "definitions": {"work_of_separation_J_per_m2": "The energy to part the interface into two relaxed slabs, with the film still strained.", "shortest_distance_across_A": "The shortest distance between an atom of the substrate and one of the film.", "contact_potential_eV": "The film's work function less the substrate's, on the bare faces that join."}, "search": ["the learned potential PET-MAD, with D3's dispersion, relaxed 32 placings, and has a work of separation of 0.86 J/m² for this one", "Nb₅Se₄ ends, before relaxing and in one cell of its face, in NbSe, Se at 0.8 Å, Nb at 1.9 Å, Nb at 2.4 Å", "PdTe₂ ends, before relaxing and in one cell of its face, in Te, Pd at 1.4 Å, Te at 2.7 Å"], "other_endings": [], "bonding": "shortest distance across 2.79 Å (Te–Nb, the film's atom first); contacts within 1.17 times their covalent radii and 0.7 Å of both atoms' shortest: Te–Nb 7.3 per nm² at 2.79–3.35 Å, Te–Se 1.0 per nm² at 2.93 Å", "structure": {"cell_A": [[6.889, 0.0, 0.0], [3.444, 14.007, 0.0], [0.0, 0.0, 40.96]], "symbols": "Se Nb Se Nb Nb Nb Se Nb Se Se Nb Se Nb Nb Nb Se Nb Se Se Nb Se Nb Nb Nb Se Nb Se Se Nb Se Nb Nb Nb Se Nb Se Se Nb Se Nb Nb Nb Se Nb Se Se Nb Se Nb Nb Nb Se Nb Se Se Nb Se Nb Nb Nb Se Nb Se Se Nb Se Nb Nb Nb Se Nb Se Te Pd Te Te Pd Te Te Pd Te Te Pd Te Te Pd Te Te Pd Te Te Pd Te Te Pd Te Te Pd Te Te Pd Te Te Pd Te Te Pd Te Te Pd Te Te Pd Te Te Pd Te Te Pd Te Te Pd Te Te Pd Te Te Pd Te Te Pd Te Te Pd Te", "substrate_atoms": 72, "positions_from_the_learned_potential_A": [[3.44, 5.51, 6.66], [3.44, 0.49, 7.09], [1.72, 2.45, 7.35], [1.72, 4.7, 8.6], [5.17, 13.95, 9.07], [3.44, 2.24, 9.45], [3.44, 4.59, 10.64], [1.72, 6.52, 11.27], [1.72, 1.57, 11.4], [1.72, 5.44, 13.64], [1.72, 0.48, 13.76], [3.44, 2.39, 14.38], [3.5, 4.74, 15.52], [3.48, 14.0, 16.03], [1.73, 2.25, 16.43], [1.73, 4.62, 17.47], [3.45, 6.5, 18.28], [3.46, 1.54, 18.31], [5.17, 12.51, 6.66], [5.17, 7.5, 7.09], [3.45, 9.45, 7.35], [3.45, 11.71, 8.6], [3.45, 6.94, 9.07], [5.17, 9.25, 9.45], [5.17, 11.6, 10.64], [3.44, 13.53, 11.27], [3.44, 8.57, 11.4], [3.44, 12.44, 13.64], [3.44, 7.48, 13.76], [5.17, 9.39, 14.38], [5.17, 11.73, 15.52], [1.73, 7.01, 15.97], [3.41, 9.28, 16.39], [3.44, 11.61, 17.59], [5.11, 13.5, 18.33], [5.15, 8.64, 18.22], [6.89, 5.51, 6.66], [6.89, 0.49, 7.09], [5.17, 2.45, 7.35], [5.17, 4.7, 8.6], [8.61, 13.95, 9.07], [6.89, 2.24, 9.45], [6.89, 4.59, 10.64], [5.17, 6.52, 11.27], [5.17, 1.57, 11.4], [5.17, 5.44, 13.64], [5.17, 0.48, 13.76], [6.89, 2.39, 14.39], [6.84, 4.75, 15.51], [6.85, 14.0, 16.02], [5.15, 2.28, 16.4], [5.17, 4.6, 17.64], [6.93, 6.5, 18.26], [6.86, 1.58, 18.3], [8.61, 12.51, 6.66], [8.61, 7.5, 7.09], [6.89, 9.45, 7.35], [6.89, 11.71, 8.6], [6.89, 6.94, 9.07], [8.61, 9.25, 9.45], [8.61, 11.6, 10.64], [6.89, 13.53, 11.27], [6.89, 8.57, 11.4], [6.89, 12.44, 13.64], [6.89, 7.48, 13.76], [8.61, 9.4, 14.34], [8.6, 11.75, 15.52], [5.17, 7.0, 16.01], [6.92, 9.28, 16.39], [6.88, 11.63, 17.6], [8.64, 13.53, 18.13], [8.62, 8.53, 18.28], [4.0, 1.19, 34.3], [6.3, 13.2, 32.89], [8.6, 13.19, 31.51], [4.02, 1.2, 29.01], [6.32, 13.2, 27.61], [8.62, 13.2, 26.2], [4.05, 1.18, 23.85], [6.37, 13.18, 22.46], [8.62, 13.21, 20.9], [7.44, 3.19, 34.3], [6.3, 1.19, 32.89], [1.71, 1.19, 31.51], [7.46, 3.2, 29.01], [6.32, 1.2, 27.61], [1.73, 1.2, 26.2], [7.49, 3.2, 23.75], [6.31, 1.16, 22.43], [1.7, 1.0, 21.05], [7.44, 7.19, 34.3], [6.3, 5.19, 32.89], [1.71, 5.19, 31.51], [7.46, 7.2, 29.01], [6.32, 5.2, 27.61], [1.73, 5.2, 26.2], [7.33, 7.17, 23.76], [6.27, 5.13, 22.43], [1.83, 5.47, 20.52], [4.0, 5.19, 34.3], [2.86, 3.19, 32.89], [5.16, 3.19, 31.51], [4.02, 5.2, 29.01], [2.87, 3.2, 27.61], [5.18, 3.2, 26.2], [3.85, 5.19, 23.69], [2.86, 3.16, 22.28], [5.2, 3.15, 21.05], [7.44, 11.19, 34.3], [6.3, 9.19, 32.89], [8.6, 9.19, 31.51], [7.46, 11.2, 29.01], [6.32, 9.2, 27.61], [8.62, 9.2, 26.2], [7.48, 11.15, 23.81], [6.27, 9.21, 22.28], [8.63, 9.35, 21.17], [4.0, 9.19, 34.3], [2.86, 7.19, 32.89], [5.16, 7.19, 31.51], [4.02, 9.2, 29.01], [2.87, 7.2, 27.61], [5.18, 7.2, 26.2], [4.01, 9.17, 23.72], [2.79, 7.23, 22.32], [5.34, 6.92, 20.72], [4.0, 13.2, 34.3], [2.86, 11.19, 32.89], [5.16, 11.19, 31.51], [4.02, 13.2, 29.01], [2.87, 11.2, 27.61], [5.18, 11.2, 26.2], [4.07, 13.23, 23.88], [2.92, 11.29, 22.43], [5.15, 11.41, 20.83]], "relaxed_positions_A": [[3.44, 5.51, 6.66], [3.44, 0.49, 7.09], [1.72, 2.45, 7.35], [1.72, 4.7, 8.6], [5.17, 13.95, 9.07], [3.44, 2.24, 9.45], [3.44, 4.59, 10.64], [1.72, 6.52, 11.27], [1.72, 1.57, 11.4], [1.72, 5.44, 13.64], [1.72, 0.48, 13.76], [3.44, 2.4, 14.44], [3.53, 4.78, 15.54], [3.46, 14.04, 16.03], [1.7, 2.28, 16.46], [1.73, 4.65, 17.49], [3.48, 6.55, 18.29], [3.45, 1.52, 18.35], [5.17, 12.51, 6.66], [5.17, 7.5, 7.09], [3.45, 9.45, 7.35], [3.45, 11.71, 8.6], [3.45, 6.94, 9.07], [5.17, 9.25, 9.45], [5.17, 11.6, 10.64], [3.44, 13.53, 11.27], [3.44, 8.57, 11.4], [3.44, 12.44, 13.64], [3.44, 7.48, 13.76], [5.17, 9.4, 14.48], [5.16, 11.78, 15.55], [1.73, 7.02, 16.0], [3.36, 9.31, 16.45], [3.43, 11.63, 17.62], [5.05, 13.57, 18.31], [5.17, 8.66, 18.24], [6.89, 5.51, 6.66], [6.89, 0.49, 7.09], [5.17, 2.45, 7.35], [5.17, 4.7, 8.6], [8.61, 13.95, 9.07], [6.89, 2.24, 9.45], [6.89, 4.59, 10.64], [5.17, 6.52, 11.27], [5.17, 1.57, 11.4], [5.17, 5.44, 13.64], [5.17, 0.48, 13.76], [6.89, 2.41, 14.43], [6.82, 4.78, 15.54], [6.86, 14.03, 16.03], [5.18, 2.3, 16.43], [5.18, 4.61, 17.69], [6.94, 6.55, 18.29], [6.86, 1.63, 18.38], [8.61, 12.51, 6.66], [8.61, 7.5, 7.09], [6.89, 9.45, 7.35], [6.89, 11.71, 8.6], [6.89, 6.94, 9.07], [8.61, 9.25, 9.45], [8.61, 11.6, 10.64], [6.89, 13.53, 11.27], [6.89, 8.57, 11.4], [6.89, 12.44, 13.64], [6.89, 7.48, 13.76], [8.61, 9.43, 14.37], [8.61, 11.78, 15.55], [5.18, 7.03, 16.03], [6.99, 9.32, 16.45], [6.89, 11.69, 17.63], [8.68, 13.6, 18.18], [8.63, 8.53, 18.38], [3.96, 1.21, 34.36], [6.26, 13.21, 32.94], [8.57, 13.21, 31.56], [3.98, 1.22, 29.07], [6.28, 13.22, 27.66], [8.58, 13.22, 26.25], [4.03, 1.18, 23.88], [6.33, 13.21, 22.47], [8.6, 13.24, 20.95], [7.41, 3.21, 34.36], [6.26, 1.21, 32.94], [1.68, 1.21, 31.56], [7.43, 3.22, 29.07], [6.28, 1.22, 27.66], [1.7, 1.21, 26.25], [7.48, 3.23, 23.78], [6.29, 1.18, 22.46], [1.68, 1.08, 21.08], [7.41, 7.21, 34.36], [6.26, 5.21, 32.94], [1.68, 5.21, 31.56], [7.43, 7.22, 29.07], [6.28, 5.22, 27.66], [1.7, 5.22, 26.25], [7.26, 7.17, 23.83], [6.23, 5.15, 22.48], [1.82, 5.49, 20.56], [3.96, 5.21, 34.36], [2.82, 3.21, 32.94], [5.12, 3.21, 31.56], [3.98, 5.22, 29.07], [2.84, 3.22, 27.66], [5.14, 3.22, 26.25], [3.79, 5.25, 23.76], [2.85, 3.2, 22.36], [5.17, 3.19, 21.08], [7.41, 11.21, 34.36], [6.26, 9.21, 32.94], [8.57, 9.21, 31.56], [7.43, 11.22, 29.07], [6.28, 9.22, 27.66], [8.58, 9.22, 26.25], [7.46, 11.2, 23.83], [6.24, 9.21, 22.34], [8.58, 9.37, 21.19], [3.96, 9.21, 34.36], [2.82, 7.21, 32.94], [5.12, 7.21, 31.56], [3.98, 9.22, 29.07], [2.84, 7.22, 27.66], [5.14, 7.22, 26.25], [3.98, 9.2, 23.74], [2.73, 7.27, 22.39], [5.34, 6.96, 20.76], [3.96, 13.21, 34.36], [2.82, 11.21, 32.94], [5.12, 11.21, 31.56], [3.98, 13.22, 29.07], [2.84, 11.22, 27.66], [5.14, 11.22, 26.25], [4.04, 13.24, 23.89], [2.91, 11.32, 22.44], [5.14, 11.4, 20.87]], "largest_force_eV_per_A": 0.062}, "run_times": ["structure search with the learned potential PET-MAD and D3 (135 atoms): 96 s on 16 vCPUs (AMD EPYC).", "r²SCAN+rVV10 relaxation of a slab in our DFT code, 3 runs (63 to 135 atoms): 110 to 2,026 s each on 16 vCPUs (Intel Xeon).", "r²SCAN+rVV10 single point of a slab in our DFT code, 3 runs (63 to 135 atoms): 94 to 701 s each on 16 vCPUs (Intel Xeon)."]}